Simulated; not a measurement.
{"series": "Capture at the levels of Mg_B in bulk hexagonal BN", "what_changes": "the charge", "about": "These values are gathered from the members' own records, and the series may have further members that aren't given here. A pair of members is compared in the methods that have both. The methods disagree on it if two put it in opposite orders, each by more than any stated margin, and it's otherwise too close to tell if one is within that margin. Signs are counted likewise. A percentage is null where the mean size is within the margin. Agreement between methods doesn't show that they're right.", "quantities": [{"quantity": "the level above the valence band, in eV", "methods_and_checks": ["DFT, in supercells of 120 to 224 sites, with the screened hybrid HSE06, r²SCAN with 1/ε∞ of exact exchange (DD-r²SCAN), the middle-range hybrid HISS and plain r²SCAN. Each has its own band edges and its own curves, along the line between the two charges' minima. A small v is a vacancy. HSE06's levels passed their lab check, missing 55 measured ones, mostly in Si, Ge and GaN, by 0.13 eV on average (10% of the gap), while HISS's and r²SCAN's failed it. HSE06's differences within a host missed by 0.14 eV, nearly their own mean size, its only three in oxides were about 0.4 eV too shallow, and no gate oxide or silicon nitride was checked."], "members": [{"member": "(+1/0)", "note": "Its own record has further notes. In Mg_B(+1), Mg has left its site. In Mg_B(0), Mg has left its site.", "HSE06": 0.98, "DD-r²SCAN": 1.54, "HISS": 1.26, "r²SCAN": 0.57}, {"member": "(0/-1)", "note": "Its own record has further notes. In Mg_B(0), Mg has left its site. In Mg_B(-1), Mg has left its site.", "HSE06": 1.84, "DD-r²SCAN": 2.46, "HISS": 2.21, "r²SCAN": 1.53}], "agreement": {"margin": 0.03, "all methods": {"on_each_member's_sign": {"agree": 2, "disagree": 0}, "on_each_pair's_order": {"disagree": 0}}, "DD-r²SCAN against HSE06": {"on_each_member's_sign": {"agree": 2, "disagree": 0}, "on_each_pair's_order": {"disagree": 0}, "mean_difference": 0.59, "mean_absolute_difference_as_percent_of_the_mean_size": 41.8, "mean_absolute_difference_in_changes_between_members_as_percent_of_their_mean_size": 7.0}, "HISS against HSE06": {"on_each_member's_sign": {"agree": 2, "disagree": 0}, "on_each_pair's_order": {"disagree": 0}, "mean_difference": 0.325, "mean_absolute_difference_as_percent_of_the_mean_size": 23.0, "mean_absolute_difference_in_changes_between_members_as_percent_of_their_mean_size": 10.5}, "r²SCAN against HSE06": {"on_each_member's_sign": {"agree": 2, "disagree": 0}, "on_each_pair's_order": {"disagree": 0}, "mean_difference": -0.36, "mean_absolute_difference_as_percent_of_the_mean_size": 25.5, "mean_absolute_difference_in_changes_between_members_as_percent_of_their_mean_size": 11.6}}}, {"quantity": "the mean of the two charges' relaxation energies, in eV", "methods_and_checks": ["DFT, in supercells of 120 to 224 sites, with the screened hybrid HSE06, r²SCAN with 1/ε∞ of exact exchange (DD-r²SCAN), the middle-range hybrid HISS and plain r²SCAN. Each has its own band edges and its own curves, along the line between the two charges' minima. A small v is a vacancy. These missed their lab check: 20 in HSE06, mostly in GaN, were too large by 0.17 eV on average (53% of their mean), as an offset and not a factor, though changes within a host were good to 28%."], "members": [{"member": "(+1/0)", "note": "Its own record has further notes. In Mg_B(+1), Mg has left its site. In Mg_B(0), Mg has left its site.", "HSE06": 0.57, "DD-r²SCAN": 0.65, "HISS": 0.68, "r²SCAN": 0.5}, {"member": "(0/-1)", "note": "Its own record has further notes. In Mg_B(0), Mg has left its site. In Mg_B(-1), Mg has left its site.", "HSE06": 0.62, "DD-r²SCAN": 0.75, "HISS": 0.78, "r²SCAN": 0.54}], "agreement": {"margin": 0.03, "all methods": {"on_each_member's_sign": {"agree": 2, "disagree": 0}, "on_each_pair's_order": {"disagree": 0}}, "DD-r²SCAN against HSE06": {"on_each_member's_sign": {"agree": 2, "disagree": 0}, "on_each_pair's_order": {"disagree": 0}, "mean_difference": 0.105, "mean_absolute_difference_as_percent_of_the_mean_size": 17.6, "mean_absolute_difference_in_changes_between_members_as_percent_of_their_mean_size": 100.0}, "HISS against HSE06": {"on_each_member's_sign": {"agree": 2, "disagree": 0}, "on_each_pair's_order": {"disagree": 0}, "mean_difference": 0.135, "mean_absolute_difference_as_percent_of_the_mean_size": 22.7, "mean_absolute_difference_in_changes_between_members_as_percent_of_their_mean_size": 100.0}, "r²SCAN against HSE06": {"on_each_member's_sign": {"agree": 2, "disagree": 0}, "on_each_pair's_order": {"disagree": 0}, "mean_difference": -0.075, "mean_absolute_difference_as_percent_of_the_mean_size": 12.6, "mean_absolute_difference_in_changes_between_members_as_percent_of_their_mean_size": 20.0}}}, {"quantity": "the classical barrier to capturing a hole, in eV, where the level is in the gap and the curves give one under 2.5", "methods_and_checks": ["DFT, in supercells of 120 to 224 sites, with the screened hybrid HSE06, r²SCAN with 1/ε∞ of exact exchange (DD-r²SCAN), the middle-range hybrid HISS and plain r²SCAN. Each has its own band edges and its own curves, along the line between the two charges' minima. A small v is a vacancy. These missed their lab check: half of 16 in HSE06 were 0.12 to 2.3 eV where the measured activation energy is under 0.09, so a high one doesn't show that the real capture is slow."], "members": [{"member": "(+1/0)", "note": "Its own record has further notes. In Mg_B(+1), Mg has left its site. In Mg_B(0), Mg has left its site. DD-r²SCAN's and r²SCAN's rest on an extended curve.", "HSE06": 0.09, "r²SCAN": 0.0}, {"member": "(0/-1)", "note": "Its own record has further notes. In Mg_B(0), Mg has left its site. In Mg_B(-1), Mg has left its site. HSE06's, DD-r²SCAN's, HISS's and r²SCAN's rest on an extended curve."}]}]}